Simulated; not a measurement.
{"series": "A radical breaks one of a surface atom's bonds (the surface: Si₀.₅Ge₀.₅(100)-(2×1), with one Cl on each dimer atom; the site: 6; the bond: to *GeCl (a dimer bond); the atom's end groups: Cl; the atom's bonds to the solid: 3; the atom that the radical attacks: the reacting one)", "what_changes": "the etchant", "about": "These values are gathered from the members' own records, and the series may have further members that aren't given here. A pair of members is compared in the methods that have both. The methods disagree on it if two put it in opposite orders, each by more than any stated margin, and it's otherwise too close to tell if one is within that margin. Signs are counted likewise. A percentage is null where the mean size is within the margin. Agreement between methods doesn't show that they're right.", "quantities": [{"quantity": "the reaction energy, in eV", "methods_and_checks": ["Plane-wave PAW DFT on slabs in the DFT code, with no zero-point terms. A learned potential proposed the structures, r²SCAN+rVV10 converged them, and any other method is a single point on those. For five abstractions of H from silanes and germane by H or Br atoms in the gas, whose measured activation energies are 0.03 to 0.22 eV, r²SCAN+rVV10 and HSE06-D3(BJ) gave no barrier, and CCSD(T) on r²SCAN+rVV10's paths was 67% too low, so all missed our mark. The highest step of one atom's removal didn't predict the measured activation energies of eight whole etches of Si and SiO₂, and missed our mark. Three of those, all by halogens or their atoms, had a stage for which no path to a stable product was found, and the other five were off by 0.8 eV on average (about 80%). RPBE has no dispersion term, so can put a state that dispersion binds, as it does a large adsorbed molecule, far too high. The methods' agreement is therefore also counted without it. A value “on a cluster” is a hybrid's on the slab, corrected to the named method on a cluster that is cut from it, and so isn't independent of that hybrid's."], "members": [{"member": "Cl", "note": "Its own record lists a doubt.", "r²SCAN+rVV10": -1.92, "HSE06-D3(BJ)": -1.87, "rev-vdW-DF2": -1.9, "RPBE": -1.1, "ωB97M-V on a cluster": -1.93}, {"member": "H", "note": "Its own record lists a doubt.", "r²SCAN+rVV10": -1.53, "HSE06-D3(BJ)": -1.44, "rev-vdW-DF2": -1.63, "RPBE": -1.25, "ωB97M-V on a cluster": -1.57}], "agreement": {"margin": 0.03, "all methods but RPBE and ωB97M-V on a cluster": {"on_each_member's_sign": {"agree": 2, "disagree": 0}, "on_each_pair's_order": {"agree": 1, "disagree": 0}}, "all methods": {"on_each_member's_sign": {"agree": 2, "disagree": 0}, "on_each_pair's_order": {"agree": 0, "disagree": 1}}, "HSE06-D3(BJ) against r²SCAN+rVV10": {"on_each_member's_sign": {"agree": 2, "disagree": 0}, "on_each_pair's_order": {"agree": 1, "disagree": 0}, "mean_difference": 0.07, "mean_absolute_difference_as_percent_of_the_mean_size": 4.1, "mean_absolute_difference_in_changes_between_members_as_percent_of_their_mean_size": 10.3}, "rev-vdW-DF2 against r²SCAN+rVV10": {"on_each_member's_sign": {"agree": 2, "disagree": 0}, "on_each_pair's_order": {"agree": 1, "disagree": 0}, "mean_difference": -0.04, "mean_absolute_difference_as_percent_of_the_mean_size": 3.5, "mean_absolute_difference_in_changes_between_members_as_percent_of_their_mean_size": 30.8}, "RPBE against r²SCAN+rVV10": {"on_each_member's_sign": {"agree": 2, "disagree": 0}, "on_each_pair's_order": {"agree": 0, "disagree": 1}, "mean_difference": 0.55, "mean_absolute_difference_as_percent_of_the_mean_size": 31.9, "mean_absolute_difference_in_changes_between_members_as_percent_of_their_mean_size": 138.5}, "ωB97M-V on a cluster against r²SCAN+rVV10": {"on_each_member's_sign": {"agree": 2, "disagree": 0}, "on_each_pair's_order": {"agree": 1, "disagree": 0}, "mean_difference": -0.025, "mean_absolute_difference_as_percent_of_the_mean_size": 1.4, "mean_absolute_difference_in_changes_between_members_as_percent_of_their_mean_size": 7.7}}}]}